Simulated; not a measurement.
{"formula": "CClF3", "space_group": "Cmc2_1", "property": "relaxed structure and formation energy", "method": {"name": "r²SCAN+rVV10", "program": "dft", "known_error": "On crystals of molecules or chains in our tests, it missed measured formation enthalpies by 0.07 eV per atom and volumes by 3% on average; but in 131 F-rich crystals, r²SCAN+rVV10, mostly without a U, made every volume smaller than the measured one, by 6% on average. Its competing phases and elements may have used any of our builds. Put on one zero, their energies agreed within 0.13 meV per atom in nine of ten, but about one magnetic run in fifty ended in another state."}, "notes": ["A learned potential took the relaxation's first steps, and DFT finished it. No distortion of lower symmetry was looked for, except any that an order of spins or orbitals brings, so the crystal may be unstable against one.", "The hull is built from a list of measured and predicted phases of these elements, in the same method. Most of those were relaxed by a learned potential and then loosely by DFT, which in a few left the potential's cell as it was.", "The cohesive energy is relative to free atoms, and not to free molecules.", "A label such as F1 counts that element's sites, in the structure's order.", "The formation energy is relative to graphite, Cl₂ molecules and F₂ molecules.", "Our list of phases has no other structure of this formula, so none was compared.", "In a crystal of molecules, the gap in r²SCAN+rVV10 was typically 35 to 45% narrower than by G₀W₀ in our tests."], "structure": {"cell": {"a": 7.024, "b": 9.472, "c": 4.571}, "sites": [["C", "4a", 0, 0.184, 0], ["Cl", "4a", 0, 0.3636, 0.0986], ["F", "4a", 0, 0.1705, 0.7107], ["F", "8b", 0.1535, 0.1201, 0.1064]], "relaxed_in": "r²SCAN+rVV10", "before_relaxation": {"source": "a calculated one from the Materials Project", "space_group": "Cmc2_1", "cell": {"a": 7.172, "b": 9.553, "c": 4.679}, "sites": [["C", "4a", 0, 0.1896, 0], ["Cl", "4a", 0, 0.3661, 0.0949], ["F", "4a", 0, 0.1746, 0.7149], ["F", "8b", 0.1515, 0.1249, 0.1044]]}}, "values": {"formation_energy_eV_per_atom": -1.587, "energy_above_hull_meV_per_atom": 19, "cohesive_energy_eV_per_atom": 3.92, "band_gap_eV": 7.13, "gap_is_direct": true, "least_direct_gap_eV": 7.13, "density_g_per_cm3": 2.28, "volume_Å3_per_atom": 15.21, "magnetic_order": "none", "dimensions_of_bonding": 0, "is_polar": true, "nearest_neighbours_Å": {"C–F": 1.33, "C–Cl": 1.76}, "neighbours": {"C": "3 F at 1.33 Å and 1 Cl at 1.76 Å", "Cl": "1 C at 1.76 Å", "F1": "1 C at 1.33 Å", "F2": "1 C at 1.33 Å"}, "lowest_mixture_of_other_formulas": [{"formula": "CF4", "space_group": "C2/c", "share_of_atoms": 0.75, "formation_energy_eV_per_atom": -2.036, "structure_is_from": "the Materials Project"}, {"formula": "CCl4", "space_group": "C2/c", "share_of_atoms": 0.25, "formation_energy_eV_per_atom": -0.313, "structure_is_from": "the Materials Project"}], "energy_above_that_mixture_meV_per_atom": 19}, "notes_on_the_results": {"notes": ["The strongest bonds, judged by their lengths, form separate CClF₃ groups, and the shortest contact between those is F–F at 2.99 Å.", "No moments survive from a start with parallel spins.", "The band gap is direct, at Γ. The valence bands are as high at the zone-boundary point k = (0, 1, 0), to within 0.01 eV. Here k is in the reciprocal axes of the conventional cell."]}, "run_times": {"relaxation_and_ground_state": ["r²SCAN+rVV10 single point (10 atoms, 75 k-points, spin-polarised): 8 s on 4 vCPUs (Intel Xeon 6975P-C).", "r²SCAN+rVV10 relaxation, 2 runs (10 atoms): 12 s (240 k-points, 2 steps) and 14 s (75 k-points, 10 steps) on 4 vCPUs.", "r²SCAN+rVV10 single point with band energies, 2 runs (10 atoms, 75 k-points): 5 s (bands at 23 k-points) and 17 s (bands at 92 k-points) on 4 vCPUs.", "Together these used 3.7 vCPU-minutes."]}}